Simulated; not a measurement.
{"formula": "CeRhGe3", "space_group": "I4mm", "property": "electric field gradients and quadrupole couplings", "method": {"name": "r²SCAN", "program": "dft", "known_error": "In our tests on 74 crystals, none a known magnet or with a U, 83 quadrupole couplings lay typically 10% from the measured ones, but small ones can be far off, and in four salts with nearly degenerate d orbitals Fe's Mössbauer splittings were mostly 1.6 to 3 times too large."}, "notes": ["The gradients are for atoms at rest. Vzz is the tensor's principal value of largest size. A coupling is the size of eQVzz/h, for the isotope's tabulated quadrupole moment Q (Stone, IAEA, INDC(NDS)-0833, 2021). A site's number counts its element's sites in the structure's order.", "Spin–orbit coupling is left out, which can move the gradients at and beside Ce. In our tests it moved some heavy elements' by next to nothing, and Bi's in Bi₂Se₃ by over half.", "The gradients are those of the magnetic state, whose order, uneven filling of the orbitals or slight distortion can give a site a gradient or an asymmetry that the structure's symmetry forbids. Where it makes a site's atoms differ, the largest is given. An NQR line leaves out the hyperfine field of that order, which would split it.", "The remaining notes are on the crystal's structure and ground state.", "r²SCAN leaves the 4f electron of trivalent Ce at the Fermi level, which can make an insulator a metal. A partly filled 4f shell has several states in r²SCAN, and a calculation can end in one that is up to 0.1 eV per atom above the lowest.", "r²SCAN can give a metal moments that are too large, or that the real one lacks, and can choose the wrong order."], "caution": "Some of these results are doubtful; see the notes after them.", "values": {"sites": {"Ce": {"Vzz_1e21_V_per_m2": null}, "Rh": {"Vzz_1e21_V_per_m2": -3.52, "asymmetry": 0.0}, "Ge1": {"Vzz_1e21_V_per_m2": -7.98, "asymmetry": 0.0, "Vzz_axis": "along c (towards a neighbouring Rh)", "isotope": "73Ge", "quadrupole_coupling_size_MHz": 37.8, "highest_NQR_line_MHz": 6.31}, "Ge2": {"Vzz_1e21_V_per_m2": 15.4, "asymmetry": 0.14, "Vzz_axis": "at right angles to c", "isotope": "73Ge", "quadrupole_coupling_size_MHz": 72.8, "highest_NQR_line_MHz": 12.1}}}, "structure": {"cell": {"a": 4.404, "c": 10.053}, "sites": [["Ce", "2a", 0, 0, 0], ["Rh", "2a", 0, 0, 0.3389], ["Ge", "2a", 0, 0, 0.5771], ["Ge", "4b", 0, 0.5, 0.2358]], "relaxed_in": "r²SCAN", "starting_structure": "a calculated one from the Materials Project"}, "ground_state": {"method": "r²SCAN", "program": "dft", "energy_above_hull_meV_per_atom": 0, "magnetic_order": "antiferromagnetic", "kind_of_order_is_decided_in_this_method": false}, "notes_on_the_results": {"notes": ["In 10²¹ V/m², Vzz comes out as +0.65 (asymmetry 0.05) at Ce. That isn't given as a value, since the f shell may be partly filled, and this calculation can't be relied on for which of its orbitals are filled.", "By Löwdin's projections, Ge1's p orbital along the axis of Vzz holds 1.00 electrons, and the two across it 0.89 each on average; Ge2's p orbital along the axis of Vzz holds 0.73 electrons, and the two across it 0.97 each on average. These counts move charge from anions to cations, so they compare only between sites with like neighbours, and to about 0.03 electron. In our tests such counts followed large changes of a gradient, but not always those of about 10%.", "At Rh, a coarser mesh of k-points may change the gradient by up to a quarter, or by 0.04 × 10²¹ V/m² where it is small.", "The remaining notes are on the crystal's structure and ground state.", "The magnetic order is undecided, since the lowest states are too close to rank with confidence."]}, "run_times": {"this_property": ["r²SCAN single point with electric field gradients, 2 runs (10 atoms, spin-polarised): 6.3 min (960 k-points) and 13 min (2,304 k-points) on 16 vCPUs (AMD EPYC).", "r²SCAN single point (10 atoms, 512 k-points, spin-polarised): 3.1 min on 16 vCPUs (AMD EPYC).", "Together these used 5.9 vCPU-hours."]}}